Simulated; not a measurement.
{"property": "core-level binding energies and their shifts (XPS)", "surface": "bare In₀.₅Ga₀.₅As(110)", "species": "Cl2 (chlorine), adsorbed whole. 1 of its Cl is bonded to 1 Ga of the surface.", "structure_from": "r²SCAN+rVV10 in our DFT code relaxed it, after a search with a learned potential. It's the lowest structure found in which the adsorbate stays whole, but the search also met a lower product of a reaction. In that functional it lies at -0.71 eV from the clean slab and the free adsorbate.", "series": ["Core levels after adsorption of chlorinating gases on bare In₀.₅Ga₀.₅As(110), changing the gas", "Core levels after adsorption of Cl2 on the bare (110) faces of zinc-blende semiconductors, changing the compound"], "slab": "The slab was cut from the bulk crystal, with 5 atomic layers and a bare, relaxed back. The lowest 2 are held. Here its cell has 30 As, 15 In, 15 Ga and 2 Cl in all, on 1.46 nm², which makes 0.69 of the added species per nm². The alloy is modelled as ordered, with alternate cube planes of In and Ga, so that the two alternate along the face's chains.", "definition": "A binding energy is the energy that takes one electron out of that atom's core shell, with the other electrons relaxed and the nuclei held, as in the main line of an X-ray photoelectron spectrum (XPS). It counts from the clean face's vacuum level, with the substrate's own lines held where they are on the clean face, as spectra are aligned in practice. A measured spectrum counts from the sample's Fermi level, and so lies several eV lower, so it's the distances between the lines here, the substrate's included, that compare with one. A shift is this line less the other, so that a positive one is a higher binding energy. Its initial-state part is the change in the depth of the shell's Kohn–Sham level without a hole, and its final-state part is the rest, which is negative where the hole is better screened. Satellites, multiplets and vibrations are left out.", "method": "Plane-wave PAW DFT in VASP 6.6.1, in r²SCAN, HSE06 and PBEsol, all on that one structure, with a cutoff of 450 eV, real-space projectors, Gaussian smearing of 0.05 eV, a shifted 2×2 mesh, and the Coulomb kernel cut off across the vacuum. The PAW files are As_GW, In_d, Ga_d and Cl_GW. Each energy is the difference of two self-consistent total energies, with and without the hole (ΔSCF). The hole is spherical and has no spin, and the rest of the core is frozen. The runs have no spin. The electron leaves the slab. Our own classical correction turns the thin slab, with a hole in every cell, into a thick solid with one hole. It treats the hole as a charge in a layered dielectric (after Komsa and Pasquarello, Phys. Rev. Lett. 110, 095505, 2013), whose permittivity is the slab's own answer to a field in r²SCAN. With a hole the bands' fillings are held, with few or no empty bands, so VASP's warnings of too few bands and of their order are expected. The energy is minimised until a step gains under 3 meV, or for at most 16 steps (twice, if those still gain over 30), in PBEsol from the ground state's orbitals, and then in each other functional from the last one's. That aims at the state which grows out of the ground state, though where the hole pulls an empty level down, electrons can drift into it. HSE06 took one point of that mesh, plus r²SCAN's change from there to the whole mesh. Charges are Bader's, from critic2, and count the hole's own. They're only a rough guide to a shift, since a hole makes its atom's basin swell, and the border between two atoms of one element moves easily. So a species' gain of Bader electrons overstates what the hole draws from the slab, most of all where its atom is bonded to the surface. A bond here is a distance within about 0.4 Å of the sum of two covalent radii.", "scale": "The calculation gives only differences, so each functional is made to match one measured line of each element, which no shift depends on: Cl 2p3/2 at 207.39 eV in HCl gas (as given by Beach, 1985); Ga 2p3/2 at 1116.4 eV from the Fermi level in gallium (as given by the X-Ray Data Booklet), with HSE06 made to match r²SCAN on GaMe3 gas instead; As 3d5/2 at 41.7 eV from the Fermi level in arsenic (as given by the X-Ray Data Booklet), with HSE06 made to match r²SCAN on AsH3 gas instead; In 3d5/2 at 443.9 eV from the Fermi level in indium (as given by the X-Ray Data Booklet), with HSE06 made to match r²SCAN on InMe3 gas instead. ", "known_errors": "Our lab check was on bare and ended faces of Si, Ge, diamond and SiC, small organic molecules on Si and Ge, and bare III–V faces. r²SCAN missed 31 measured shifts between two lines of one element in one sample by 0.12 eV on average, or 25% of their mean size (HSE06 by 0.12 eV and PBEsol by 0.14 eV), and by 0.6 at most, and had the right sign in 24 of the 25 of 0.2 eV or more. It missed 6 distances between lines of unlike elements by 0.17 eV on average, or 0.06% (HSE06 by 0.16 eV and PBEsol by 0.24 eV), and by 0.3 at most. In a change of those from one species or surface to another it missed by 0.23 eV, or 25% of the changes' mean size. That met our own marks. It had no case like this one, with such a species on this sort of substrate, so these values' errors may be larger. The scale of Ga, As and In is set in a metallic crystal, and carries over to other materials less well. On such scales r²SCAN's binding energies of gases were off from measurements by -0.1 to +0.1 eV for Sn, -1.2 to -0.3 eV for Ti, -1.1 to -0.3 eV for Cr, +0.3 to +0.4 eV for Fe and +0.2 to +0.9 eV for Co (at most 0.3%), and no other element was tested. A distance between such a line and another element's has that error too, and shifts between like compounds should be surer. On the molecules by which we chose the PAW files, r²SCAN's shifts differed on average from those of all-electron PySCF, whose whole core relaxes, by 0.09 eV for Cl (3%; 7 molecules; 0.03 eV in the final-state part alone), 0.04 eV for Ga (2%; 4 molecules; 0.29 eV in the final-state part alone), 0.07 eV for As (3%; 3 molecules; 0.03 eV in the final-state part alone) and 0.04 eV for In (2%; 3 molecules; 0.08 eV in the final-state part alone). In tests on a few insulators and semiconductors, a line moved by 0.03 eV on average and 0.16 at most with the holes twice as far apart, at the same coverage (21 holes, in PBEsol); by 0.03 eV on average and 0.10 at most with a thicker slab (9 holes, in PBEsol); by 0.01 eV on average and 0.08 at most with a finer k-mesh (15 holes, in PBEsol); by 0.03 eV on average and 0.13 at most with a cutoff of 600 eV and exact projectors (9 holes, in r²SCAN). Between our thin slabs of one compound, the distance of the substrate's own lines from each other varies by up to about 0.4 eV (0.7 in SrTiO₃). No shift of a surface species from a free molecule was checked against measurements, and such a one also has the error of the face's vacuum level. The lines are for this coverage, and include the field of the species in the other cells. In three PBEsol tests outside metals, a quarter of the coverage moved a line by 0.14 to 0.37 eV, or 14 to 27% of the species' change to the vacuum level. A line also depends on its structure: bonds 0.02 Å shorter moved one molecule's Hf 4f by 0.22 eV.", "substrate": {"about": "Its own lines are of a hole on one atom near the clean slab's middle, which is only 4 Å under its outermost atoms, moved by their initial-state shifts to the mean of that element's atoms there.", "binding_energy_eV": {"In 3d5/2": {"r²SCAN": 449.01, "HSE06": 448.97, "PBEsol": 448.91}, "Ga 2p3/2": {"r²SCAN": 1121.79, "HSE06": 1121.81, "PBEsol": 1121.62}, "As 3d5/2": {"r²SCAN": 45.48, "HSE06": 45.52, "PBEsol": 45.56}}, "electronic_permittivity_in_the_slab's_middle_in_r²SCAN": 12.0, "change_of_the_vacuum_level_from_the_clean_face's_in_r²SCAN_eV": 0.54}, "lines": [{"line": "Cl 2p3/2", "atom": "Cl1", "which_is": "Cl in Cl2, bonded to Cl, and to Ga of the surface", "atoms_like_it_with_itself": 1, "bond_lengths_ang": {"Cl": [2.32], "surface Ga": [2.36]}, "height_over_the_clean_face's_outermost_heavy_atom_ang": 1.2, "doubt": "Its energy was slow to settle, probably as electrons drifted into a level that the hole pulls down. So every functional's value may include some or all of that transfer, and a measured line may be split, or lie higher. ", "binding_energy_eV": {"r²SCAN": 203.76, "HSE06": 203.91, "PBEsol": 203.74}, "shifts": [{"from": "free Cl2's Cl bonded to Cl", "eV": {"r²SCAN": -4.16, "HSE06": -3.99, "PBEsol": -4.16}, "initial-state_part_in_r²SCAN_eV": -0.31, "final-state_part_in_r²SCAN_eV": -3.85}], "in_r²SCAN": {"bader_charge_without_and_with_the_hole_e": [-0.26, 0.09], "species'_gain_of_bader_electrons_with_the_hole": 0.65, "correction_for_the_hole's_images_already_included_eV": 1.97}}, {"line": "Cl 2p3/2", "atom": "Cl2", "which_is": "Cl in Cl2, bonded to Cl", "atoms_like_it_with_itself": 1, "bond_lengths_ang": {"Cl": [2.32]}, "height_over_the_clean_face's_outermost_heavy_atom_ang": 2.4, "doubt": "Its energy was slow to settle, probably as electrons drifted into a level that the hole pulls down. So every functional's value may include some or all of that transfer, and a measured line may be split, or lie higher. ", "binding_energy_eV": {"r²SCAN": 201.31, "HSE06": 201.27, "PBEsol": 201.42}, "shifts": [{"from": "free Cl2's Cl bonded to Cl", "eV": {"r²SCAN": -6.61, "HSE06": -6.63, "PBEsol": -6.49}, "initial-state_part_in_r²SCAN_eV": -2.51, "final-state_part_in_r²SCAN_eV": -4.1}], "in_r²SCAN": {"bader_charge_without_and_with_the_hole_e": [-0.31, 0.08], "species'_gain_of_bader_electrons_with_the_hole": 0.71, "correction_for_the_hole's_images_already_included_eV": 2.11}}, {"line": "Ga 2p3/2", "atom": "Ga3", "which_is": "surface Ga bonded to 3 As, and to Cl of the species", "atoms_like_it_with_itself": 1, "bond_lengths_ang": {"As": [2.42, 2.44, 2.6], "species Cl": [2.36]}, "height_over_the_clean_face's_outermost_heavy_atom_ang": -0.7, "binding_energy_eV": {"r²SCAN": 1122.05, "HSE06": 1122.11, "PBEsol": 1121.86}, "shifts": [{"from": "the substrate's own line", "eV": {"r²SCAN": 0.26, "HSE06": 0.3, "PBEsol": 0.24}, "initial-state_part_in_r²SCAN_eV": 0.09, "final-state_part_in_r²SCAN_eV": 0.17}], "in_r²SCAN": {"bader_charge_without_and_with_the_hole_e": [0.78, 0.71], "correction_for_the_hole's_images_already_included_eV": 1.97}}], "agreement_of_the_functionals": {"shifts_whose_sign_they_agree_on": 3, "shifts_whose_sign_they_disagree_on": 0, "their_mean_span": "0.12 eV, or 3% of the shifts' mean size"}, "clean_face's_top_atoms'_binding_energies_in_r²SCAN_eV": ["Ga bonded to 3 As, 0.8 Å deep: 1121.99"], "structure": {"about": "In Å, with z along the outward normal. The atoms with lines are numbered, and the rest of the species and the slab's nearest atoms follow.", "cell_ang": [[10.16, 0.0, 0.0], [-0.061, 14.347, 0.0], [0.0, 0.0, 22.0]], "atoms": ["Cl1 0.00 0.00 0.00", "Cl2 -0.13 -1.95 1.24", "Ga3 1.37 0.11 -1.93", "As 3.71 0.23 -1.34", "As 0.29 -1.35 -3.54", "As 0.36 2.38 -1.15"]}, "run_times": ["the ground state of a slab in VASP, in PBEsol and then r²SCAN, with its answer to a field (62 atoms): 945 s on 16 vCPUs (AMD EPYC).", "the ground state of a slab in VASP, in PBEsol and then r²SCAN and then HSE06 (62 atoms): 1,346 s on 16 vCPUs (AMD EPYC).", "a core hole of a slab in VASP, in PBEsol and then r²SCAN, 3 runs (62 atoms): 372 to 534 s each on 16 vCPUs (AMD EPYC, Intel Xeon).", "a core hole of a slab in VASP, in PBEsol and then r²SCAN and then HSE06, 3 runs (62 atoms): 924 to 1,195 s each on 16 vCPUs (AMD EPYC, Intel Xeon)."]}